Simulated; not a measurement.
{"formula": "Sc6InGa5", "space_group": "Immm", "property": "orbital make-up of the electronic states", "method": {"name": "r²SCAN, with Löwdin's projections of the states", "program": "our DFT code", "known_error": "In our tests on 61 crystals, our DFT code and VASP agreed within 0.05 eV on a centre and 1 point on a share nine times in ten, but another choice of orbitals often changes a share by 10 to 60% of itself, and typically moves a centre by 0.1 eV, or by 0.3 for an early metal's d and 0.7 for a metal's p."}, "notes": ["Our DFT code projects the states on free atoms' orbitals, made orthogonal by Löwdin's method, and our own script averages over energy, so counts and shares are approximate.", "A shell's centre is the mean energy of the middle 80% of its filled states, over all its element's atoms, and its marks are the means around their 10% and 90% points. Its count includes its share of the bonds, so a formally empty shell has one too.", "Energies are from the Fermi level, and states are counted down to −17 eV. A shell may have gaps between its marks, so its centre is a mean and needn't be a level. Weight in a distant band can pull a mark far out, and the centre too.", "Densities of states are of both spins, and are converged to about 5%, except beside narrow peaks and in dips. Those at the Fermi level are averaged over about 0.1 eV, so beside a steep edge they take in its tail.", "The rest of the states lies in shells that aren't named, such as most elements' outer s, or in no orbital, as between the atoms. Most metals' empty p shells aren't projected on, so their neighbours' counts and shares take in part of that weight.", "The d shell of Sc is wide enough to take in part of the neighbours' states, so its weight in the filled states and at the Fermi level can be too high.", "These states are calculated without spin–orbit coupling, which would split In 5p."], "structure": {"cell": {"a": 4.77, "b": 6.773, "c": 14.304}, "sites": [["Sc", "4g", 0, 0.2617, 0], ["Sc", "8l", 0, 0.2446, 0.3291], ["In", "2b", 0, 0.5, 0.5], ["Ga", "2c", 0.5, 0.5, 0], ["Ga", "4i", 0, 0, 0.1609], ["Ga", "4j", 0.5, 0, 0.3325]], "relaxed_in": "r²SCAN", "starting_structure": "a calculated one from the Alexandria database"}, "values": {"filled_shells": {"Sc 3d": {"electrons_per_atom": 1.9, "centre_eV": -1.98, "lower_mark_eV": -5.8, "upper_mark_eV": -0.3}, "In 5s": {"electrons_per_atom": 1.2, "centre_eV": -6.39, "lower_mark_eV": -8.5, "upper_mark_eV": -3.2}, "In 5p": {"electrons_per_atom": 2.3, "centre_eV": -3.05, "lower_mark_eV": -7.1, "upper_mark_eV": -1.0}, "Ga 4s": {"electrons_per_atom": 1.2, "centre_eV": -6.79, "lower_mark_eV": -8.5, "upper_mark_eV": -3.6}, "Ga 4p": {"electrons_per_atom": 2.4, "centre_eV": -2.76, "lower_mark_eV": -6.3, "upper_mark_eV": -1.0}}, "states_at_the_fermi_level_per_eV_per_atom": 0.44, "mean_states_per_eV_per_atom_in_ranges_from_the_fermi_level": {"−1.5 to 0 eV": 0.46, "−0.3 to 0 eV": 0.42, "0 to 0.3 eV": 0.49, "0 to 1.5 eV": 1.12}, "shares_at_the_fermi_level_percent": {"Sc 3d": 72, "Ga 4p": 13, "Ga 4s": 4, "In 5p": 2, "In 5s": 1, "the rest": 7}, "states_at_the_fermi_level_per_eV_per_atom_of_its_element": {"Sc 3d": 0.64, "In 5s": 0.038, "In 5p": 0.12, "Ga 4s": 0.044, "Ga 4p": 0.14}}, "ground_state": {"method": "r²SCAN", "program": "our DFT code", "energy_above_hull_meV_per_atom": 64, "magnetic_order": "none"}, "notes_on_the_results": {"notes": ["Within 1.5 eV of the Fermi level the density of states, per eV and atom and averaged over about 0.1 eV, is highest (1.65) at +0.70 eV. Within 1.5 eV of the Fermi level it is lowest (0.40) at −0.15 eV."]}, "run_times": {"this_property": ["Our DFT code, r²SCAN single point with density of states (12 atoms, 8×8×8 k-mesh, 15×15×15 k-mesh for the density of states): 63 s on 16 vCPUs (AMD EPYC)."]}}